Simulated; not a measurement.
{"fragment": "CH2OH", "formula": "CH3O", "covered_by": "F*, 14 in the cell, or 12.8 a nm²", "face": "Ir(211)", "about": "Part of a network of reactions for the thermal atomic layer deposition of Ir on itself. The slab was cut from the crystal at rev-vdW-DF2's lattice (a = 3.859 Å), and is 8.5 Å thick, with its lowest 50% of atoms held. It has (111) terraces three atoms wide, between (100) steps. In rev-vdW-DF2's tests of this slab with Cl, CO and an adatom, a finer k-mesh than the energies' moved an energy of adsorption by up to 0.008 eV (0.4%), a wider cell (where the site was the same) by 0.009 eV (0.5%), and more held layers by 0.02 eV (1.2%), where the percentages are of those energies' mean size.", "method": "Plane-wave PAW DFT in our DFT code. rev-vdW-DF2 made the structures and vibrations, from starts that learned potentials proposed, and r²SCAN+rVV10, optB88-vdW and RPBE are single points on those structures. optB88-vdW is close kin to rev-vdW-DF2, so their agreement shows little. RPBE has no dispersion, so it binds large fragments too weakly, to the slab and to each other. A star marks what is adsorbed. Energies are electronic, with no zero-point energy unless they say so. PET-MAD ran with D3 dispersion. The slab is Ir72, with its lowest 36 atoms held, in a cell of 1.09 nm² by 25 Å, with a dipole correction. Its k-mesh is 2×2 shifted for structures and 3×3 shifted for energies, which are extrapolated from a Gaussian smearing of 0.2 eV. Each energy had a search for lower electronic states. rev-vdW-DF2's also tested for a magnet, and the other methods have spin only where it found one. In a bond or a structure the slab's atoms are marked (s) and the layer's (l), and z is from the slab's highest atom under the layer alone. Atoms count as bonded within 1.22 times the sum of their covalent radii plus 0.1 Å, and hollows of different stacking aren't told apart. Wavenumbers are with the slab held still, so by the reduced mass the stretch of a bond to one of its atoms is too low, by up to about half where that atom is much the lighter. The layer is held still too, so the stretch of a heavy atom's bond to one of its light atoms can be several times too low. The layer's copies are spectators, and whatever the equation names is added to them. Every structure has that same count, which stay whole on the slab but are arranged anew, and its energy is taken against the layer alone, as its own search arranged it, which needn't be the lowest way. What is added can squeeze the spectators into the rest of a small cell, which can cost more than on a wide face at this coverage. Only a metal atom that is added, bare or in a complex, may bond to spectators, and not if one of its ligands is their like. Any other bond to one counts as another species, and so as another step. Whether such a layer would form, or last at a process's temperature, isn't tested here.", "the_layer_alone_in_rev-vdW-DF2": {"copies_by_their_bonds": {"F to 2 Ir": 8, "F to 1 Ir": 6}}, "known_errors": ["Against 9 binding energies of H, O and small molecules on Ru, Rh and Ir, derived from measurements, the mean absolute error was 0.33 eV (29% of the mean size) in rev-vdW-DF2, 0.49 (43%) in r²SCAN+rVV10, 0.33 (29%) in optB88-vdW and 0.29 (25%) in RPBE. In rev-vdW-DF2, all of them were too strong. RPBE's error is mostly that of NH₃ and two alkanes, which it binds too weakly or not at all. In rev-vdW-DF2, 7 differences between them of over 0.2 eV (0.61 on average) were 25% off, and 100% had the right sign. So rev-vdW-DF2 missed our pass mark (0.2 eV and 25%, with differences under 50% off and 85% right in sign). Trends between faces are barely tested. No measured case had a halogen, a precursor or a large ligand, or was on Mo or a compound.", "That check is of clean faces. Among spectators only two values were checked, water's binding among O on Ru and CO's barrier to burning among O on Rh (with 0.44 of a layer, against the measured 0.5), and the mean absolute error was 0.18 eV (20% of the mean size) in rev-vdW-DF2, 0.33 (37%) in r²SCAN+rVV10, 0.18 (21%) in optB88-vdW and 0.27 (30%) in RPBE. These are too few for a pass.", "A lower arrangement may exist. A fragment that is no step's reactant has seldom had such a start.", "Of 161 random states and tops on covered faces, a search twice as long from another seed found one lower by over 0.1 eV for 29 (18%), by 1.12 eV at most, and only a higher one for 25. It found one for 1 of the 2 that had none.", "In 14 random cases with no spin in the narrower cells, VASP's r²SCAN+rVV10 gave the saddles' heights over their two ends within 0.008 eV of this program's on average (1.0% of their mean size), and 0.04 eV at worst."], "search": "The learned potential PET-MAD relaxed 68 starts, and then 32 changes to the lowest. Some were set aside, as it bonded to a spectator (15 starts); a spectator rose out of contact with the slab (3 starts). Another learned potential relaxed the lowest again. DFT relaxed 4 of the proposed structures. The given state is from one that was taken from the path of a step.", "reaction": "CH4(g) + H2O(g) → CH2OH* + 1.5 H2(g)", "its_energy_eV": {"covered": {"rev-vdW-DF2": 0.0, "r²SCAN+rVV10": 0.3, "optB88-vdW": 0.02, "RPBE": 0.9, "range": "0.90 eV, 295% of their mean size (0.30 eV without RPBE)", "signs": "too near zero to tell"}}, "in_rev-vdW-DF2": {"bonded": "C to 1 Ir; O to 1 Ir", "bonds_to_the_slab_Å": {"C1–Ir(s)": [2.09], "O4–Ir(s)": [2.15]}, "own_bonds_Å": {"C1–H2": 1.09, "C1–H3": 1.09, "C1–O4": 1.39, "O4–H5": 1.02}, "bader_charge_e": 0.37, "bader_charges_e": {"C1": 0.38, "H2": 0.15, "H3": 0.16, "O4": -0.97, "H5": 0.65}, "work_function_eV": {"the_layer_alone": 7.7, "with_it": 7.57}, "wavenumbers_cm-1": "150 215 222 324 489 774 1006 1021 1061 1111 1300 1412 2950 3021 3148", "to_the_nearest_spectators_Å": ["H5–F(l) 1.61", "H2–F(l) 2.15", "H3–F(l) 2.24"], "structure_Å": "C1 0.00 0.00 1.70; H2 -0.29 1.05 1.85; H3 1.02 -0.29 1.95; O4 -0.94 -0.96 2.06; H5 -1.83 -0.50 2.20; Ir(s) -0.68 -0.86 -0.08; F(l) -2.81 0.74 1.85; F(l) 0.54 2.83 0.99; F(l) 1.59 -2.45 1.81"}, "notes": ["So that value says nothing of the layer's effect, and isn't given."], "run_times": ["a search for a fragment's layers with the learned potential PET-MAD (98 atoms): 3,313 s on 16 vCPUs (AMD EPYC).", "anneals by molecular dynamics, and relaxations with a learned potential, and not DFT (86 atoms): 99 s on one shared H100.", "relaxations with a learned potential, and not DFT, 2 runs (86 to 91 atoms): 1 to 2 s each on one shared H100.", "rev-vdW-DF2 relaxation of a slab in our DFT code, 8 runs (86 to 91 atoms): 66 to 465 s each on 16 vCPUs (AMD EPYC, Intel Xeon).", "rev-vdW-DF2 single point on a slab in our DFT code, with a search for lower electronic states, 3 runs (86 to 91 atoms): 36 to 635 s each on 16 vCPUs (AMD EPYC, Intel Xeon).", "a search for a fragment's poses with the learned potential PET-MAD (77 atoms): 138 s on 16 vCPUs (AMD EPYC).", "a search for a fragment's poses among spectators with the learned potential PET-MAD (91 atoms): 502 s on 16 vCPUs (Intel Xeon).", "r²SCAN+rVV10 single point on a slab in our DFT code, with a search for lower electronic states, 2 runs (86 to 91 atoms): 187 to 380 s each on 16 vCPUs (AMD EPYC, Intel Xeon).", "optB88-vdW single point on a slab in our DFT code, with a search for lower electronic states, 2 runs (86 to 91 atoms): 60 to 104 s each on 16 vCPUs (AMD EPYC, Intel Xeon).", "RPBE single point on a slab in our DFT code, with a search for lower electronic states, 2 runs (86 to 91 atoms): 53 to 128 s each on 16 vCPUs (AMD EPYC, Intel Xeon).", "rev-vdW-DF2 force constants of an adsorbate by finite differences in our DFT code (91 atoms): 1,739 s on 16 vCPUs (Intel Xeon)."]}